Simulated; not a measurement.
{"formula": "Cs2Te3", "space_group": "Cmc2_1", "property": "spin–orbit splittings at the band edges", "method": {"name": "r²SCAN with spin–orbit coupling", "program": "dft", "known_error": "In our tests on 11 semiconductors with no atom heavier than tellurium, r²SCAN's split-off energies were typically 5% under the measured ones (in Carrier and Wei, arXiv:cond-mat/0403409), while its gaps are usually too narrow, and its spin splittings have had only one test against measurement (Sakano et al., arXiv:1205.3005)."}, "notes": ["The bands, and so the gap, were made self-consistent with spin–orbit coupling, with no atom moved.", "Coordinates of k are in the reciprocal axes of the conventional cell.", "The remaining notes are on the crystal's structure and ground state.", "Without spin–orbit coupling, a narrow gap in r²SCAN+rVV10 of a compound of Sb, Te, Hg or Tl can be too wide as well as too narrow."], "structure": {"cell": {"a": 8.581, "b": 12.132, "c": 8.567}, "sites": [["Cs", "4a", 0, 0.0802, 0], ["Cs", "4a", 0, 0.4095, 0.2168], ["Te", "4a", 0, 0.2808, 0.6539], ["Te", "8b", 0.2495, 0.3326, 0.8516]], "relaxed_in": "r²SCAN+rVV10", "starting_structure": "a calculated one from the Materials Project"}, "values": {"r²SCAN_gap_without_the_coupling_eV": 0.79, "r²SCAN_gap_with_the_coupling_eV": 0.74, "valence_top_at": "near k = (0.67, 0, 0)", "conduction_bottom_at": "zone-boundary point k = (0, 1, 0)", "valence_spin_splitting_meV": 31, "conduction_spin_splitting_meV": 0, "conduction_spin_splitting_coefficient_α_eV_Å": 0.11}, "ground_state": {"method": "r²SCAN+rVV10", "program": "dft", "energy_above_hull_meV_per_atom": 0, "magnetic_order": "none"}, "notes_on_the_results": {"notes": ["Without the coupling, neither edge is a threefold level that lies clear of the other bands, so no split-off energy is given.", "Spins at the valence edge: the band's two branches lie 31 meV apart, with their spins along [0 1 0]. The edge is a valley away from the k-points at which time reversal makes them meet, so it has no linear coefficient.", "Spins at the conduction edge: the band's two branches lie within 1 meV of each other. Near the zone-boundary point k = (0, 1, 0) they part by 2αk, with a linear coefficient α of 0.11 eV Å along [1 0 0] and next to nothing across it. The spins keep mostly to one axis, along [0 1 0]. Their component along it makes up 95% of their squared length, with each direction of k weighted by its splitting squared. Rashba's pattern makes up 72% of the spins' squared length, with the same weights."]}, "run_times": {"this_property": ["r²SCAN single point, 2 runs (10 atoms): 14 s (3×3×3 k-mesh) and 29 s (90 k-points) on 4 vCPUs (AMD EPYC).", "r²SCAN single point with band energies (10 atoms, 60 k-points, bands at 78 k-points): 23 s on 16 vCPUs (AMD EPYC).", "r²SCAN single point with band energies (10 atoms, 60 k-points, bands at 17 k-points): 37 s on 4 vCPUs (AMD EPYC).", "r²SCAN+SOC single point with band energies (10 atoms, 48 k-points, with a search for the band edges over many further k-points): 90 s on 16 vCPUs (AMD EPYC).", "Together these used 35 vCPU-minutes."]}}